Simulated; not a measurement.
{"formula": "SrMg3I8", "space_group": "R-3m", "property": "relaxed structure and formation energy", "method": {"name": "r²SCAN+rVV10", "program": "our DFT code", "known_error": "On layered crystals in our tests, it missed measured formation enthalpies by 0.08 eV per atom and volumes by 1.9% on average. Its competing phases and elements may have used any of our builds. Put on one zero, their energies agreed within 0.13 meV per atom in nine of ten, but about one magnetic run in fifty ended in another state."}, "notes": ["The values with spin–orbit coupling rest on a further run, with no atom moved. All the others leave it out. In our tests on six compounds, our DFT code and VASP differed by 0.01 eV per atom on average in the coupling's effect on the formation energy.", "The hull is built from a list of measured and predicted phases of these elements, in the same method. Most of those were relaxed by a learned potential and then loosely by DFT, which in a few left the potential's cell as it was.", "A label such as I1 counts that element's sites, in the structure's order.", "The formation energy is relative to fcc Sr (ferromagnetic in r²SCAN+rVV10, unlike the real metal; the moments lower that metal by about 8 meV per Sr atom), hcp Mg and solid I₂.", "Our list of phases has no other structure of this formula, so none was compared.", "The gap of a halide in r²SCAN+rVV10 is typically 25 to 35% too narrow, by our tests.", "With spin–orbit coupling a gap in r²SCAN+rVV10 is usually too narrow, so it needn't be nearer the real one than the gap without."], "structure": {"cell": {"a": 8.629, "c": 20.82}, "sites": [["Sr", "3a", 0, 0, 0], ["Mg", "9e", 0.5, 0, 0], ["I", "6c", 0, 0, 0.254], ["I", "18h", 0.154, 0.846, 0.5842]], "relaxed_in": "r²SCAN+rVV10", "before_relaxation": {"source": "a calculated one from the Alexandria database", "space_group": "C2/m", "cell": {"a": 15.107, "b": 8.725, "c": 9.392, "beta": 123.24}, "sites": [["Sr", "2a", 0, 0, 0], ["Mg", "2b", 0, 0.5, 0], ["Mg", "4e", 0.25, 0.25, 0], ["I", "4i", 0.2549, 0, 0.2209], ["I", "4i", 0.2618, 0, 0.7903], ["I", "8j", 0.0147, 0.2696, 0.7793]]}}, "values": {"formation_energy_eV_per_atom": -1.367, "energy_above_hull_meV_per_atom": 36, "cohesive_energy_eV_per_atom": 2.95, "band_gap_eV": 3.72, "gap_is_direct": true, "least_direct_gap_eV": 3.72, "density_g_per_cm3": 4.36, "volume_Å3_per_atom": 37.29, "magnetic_order": "none", "formation_energy_with_spin_orbit_eV_per_atom": -1.348, "band_gap_with_spin_orbit_eV": 3.4, "least_direct_gap_with_spin_orbit_eV": 3.4, "dimensions_of_bonding": 2, "is_polar": false, "nearest_neighbours_Å": {"Mg–I": 2.95, "Sr–I": 3.18}, "neighbours": {"Sr": "6 I at 3.18 Å [SrI₆ octahedron, angles 86 to 94°]", "Mg": "6 I (4 at 2.95 and 2 at 2.99 Å) [MgI₆ octahedron, angles 85 to 95°]", "I1": "3 Mg at 2.99 Å", "I2": "2 Mg at 2.95 Å and 1 Sr at 3.18 Å"}, "lowest_mixture_of_other_formulas": [{"formula": "MgI2", "space_group": "P-3m1", "share_of_atoms": 0.75, "formation_energy_eV_per_atom": -1.223, "structure_is_from": "the Materials Project"}, {"formula": "SrI2", "space_group": "Pnma", "share_of_atoms": 0.25, "formation_energy_eV_per_atom": -1.944, "structure_is_from": "the Materials Project"}], "energy_above_that_mixture_meV_per_atom": 36}, "notes_on_the_results": {"notes": ["DFT reaches this structure both by itself and after a learned potential has taken the relaxation's first steps. No distortion of lower symmetry was looked for, except any that an order of spins or orbitals brings, so the crystal may be unstable against one.", "The crystal's relaxation began in space group C2/m with 12 atoms in the primitive cell, and ended within 0.03 Å of the higher symmetry of space group R-3m.", "Through its 6 I, Sr shares edges with 6 Mg. Through its 6 I, Mg shares edges with 2 Sr and 4 Mg.", "The strongest bonds, judged by their lengths, form layers, and the shortest contact between those is I–I at 4.19 Å.", "No moments survive from a start with parallel spins.", "The band gap is direct, at Γ."]}, "run_times": {"relaxation_and_ground_state": ["The learned potential PET-MAD, first guess at the structure, which DFT may not use (12 atoms): 13 s on 4 vCPUs (Intel Xeon).", "Our DFT code, r²SCAN+rVV10 single point, 3 runs (12 atoms): from 10 s (16 k-points) to 30 s (24 k-points, spin-polarised) on 4 vCPUs (Intel Xeon), summing to 69 s.", "Our DFT code, r²SCAN+rVV10 relaxation, 4 runs (12 atoms): from 8 s (16 k-points, 2 steps) to 13 s (96 k-points, 2 steps) on 16 vCPUs (Intel Xeon), summing to 45 s.", "Our DFT code, r²SCAN+rVV10 single point with band energies (12 atoms, 24 k-points, bands at 73 k-points): 15 s on 16 vCPUs (Intel Xeon).", "Our DFT code, r²SCAN+rVV10 single point with band energies (12 atoms, 24 k-points, bands at 5 k-points): 18 s on 4 vCPUs (Intel Xeon).", "Our DFT code, r²SCAN+rVV10+SOC single point with band energies, 2 runs (12 atoms, 16 k-points): 19 s (with a search for the band edges over many further k-points) and 23 s (bands at 11 k-points) on 16 vCPUs (Intel Xeon).", "Together these used 34 vCPU-minutes."]}}